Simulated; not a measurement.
{"formula": "SrTiO3", "space_group": "I4/mcm", "property": "point defect", "of": {"defect": "Ce on Sr's site"}, "method": {"name": "HSE06 supercell at one k-point, with the atoms held where r²SCAN left them after a search in PBEsol, and corrected for its size", "program": "VASP 6.6.1, with our DFT code for the band gap and the permittivities, and pydefect 0.10.1 for the correction", "known_error": "Levels of a 4f shell weren't checked against measurement, but in r²SCAN Eu's lay 1.1 and 2.9 eV nearer the valence band, in two crystals, than an empirical model of spectra puts them."}, "notes": ["Charges from +2 to 0 were calculated, in a supercell of 60 atoms whose images lie 9.6 Å apart. There, at one mean-value k-point, away from Γ, VASP relaxed nine defect structures with PBEsol, and then, with r²SCAN, the best at each charge that the defect held. A relaxation stops, often at its first step in the second functional, once it is predicted to gain under 4 meV more in the first or 8 meV in the second, and that gain is counted. One that runs out of steps may have up to 50 meV left. The size correction (after Kumagai and Oba) uses a static permittivity taken as over 200. In our DFT code's perturbation theory with r²SCAN a polar vibration is imaginary, at 88i cm⁻¹, so the crystal has no static permittivity of its own, and that vibration is taken as real and very soft.", "Where Ce has a partly filled d or f shell, its levels are less sure, since its structures and spins are r²SCAN's, and a hybrid too can misplace such a shell. Spin–orbit coupling is left out, though it is strong in the f shell of Ce.", "In such a compound of Ti, HSE06's gap may be too wide as well as too narrow, and the levels' depths err with it.", "The remaining notes are on the crystal's structure and ground state.", "The gap in r²SCAN is typically 20 to 30% too narrow, by our tests."], "caution": "Some of these results are doubtful; see the notes after them.", "structure": {"cell": {"a": 5.518, "c": 7.827}, "sites": [["Sr", "4b", 0, 0.5, 0.25], ["Ti", "4c", 0, 0, 0], ["O", "4a", 0, 0, 0.25], ["O", "8h", 0.2333, 0.7333, 0]], "relaxed_in": "r²SCAN", "starting_structure": "a calculated one from the Materials Project"}, "values": {"host_band_gap_eV": 3.39, "stable_charges": [2, 1, 0], "further_charges_may_be_stable": true, "transition_levels": [{"charges": "+2/+1", "above_valence_band_eV": 1.37, "below_conduction_band_eV": 2.02}, {"charges": "+1/0", "above_valence_band_eV": null, "below_conduction_band_eV": null}]}, "ground_state": {"method": "r²SCAN", "program": "our DFT code", "energy_above_hull_meV_per_atom": 0, "magnetic_order": "none"}, "notes_on_the_results": {"notes": ["By its imaginary polar vibration the perfect crystal would distort at 0 K, and these numbers are for the undistorted form.", "VASP then ran HSE06 on three of the defect's structures and on the perfect cell, with the atoms held. Those are the states that were stable in r²SCAN or might become so, and the hybrid hasn't tested any other charge. The valence-band top is the perfect cell's highest level, moved by r²SCAN's step from its k-point to the true top, and the gap of 3.4 eV is HSE06's by our DFT code.", "As the Fermi level rises through the gap, the defect's charge goes from +2 to +1, then 0. (+2/+1) lies 1.37 eV above the valence-band top and 2.02 eV below the conduction-band bottom. (+1/0) isn't settled: at a charge of 0, a further electron may well be held like the one before it, but this method can't show by how much. It isn't known whether the defect can turn negative.", "Counting from the valence-band top, the study from r²SCAN's energies, in the same gap, has (+2/+1) at 1.98 eV; (+1/0) not settled.", "At a charge of +2, it has 12 O at 2.42 to 2.92 Å, where Sr had 12 O at 2.67 to 2.86 Å. At a charge of +1, with one unpaired electron and 98% of the atoms' spin on one Ce, it has 12 O at 2.53 to 2.88 Å, where Sr had 12 O at 2.67 to 2.86 Å.", "In HSE06 some of the charge is in a band at a charge of 0, so that state is left out.", "These further numbers aren't settled. A state at a charge of 0 isn't counted, since some of the charge is in a band. If it is counted, then by HSE06's own states, at +2, +1 and 0, (+1/0) lies 0.16 eV inside the conduction band. The energy of so spread an electron depends on the cell. At its one k-point, the perfect crystal's lowest empty level lies 0.37 eV above the conduction-band bottom, and the electron gains up to 0.18 eV by exchange with itself.", "Places off the site weren't searched at a charge of +2, and so small an ion may lie lower at one. Only the nearest neighbours are listed, so longer bonds may be left out."]}, "run_times": {"this_property": ["Our DFT code, r²SCAN single point, 2 runs (10 atoms): 5 s (75 k-points) and 8 s (7×7×7 k-mesh) on 4 vCPUs (AMD EPYC).", "Our DFT code, HSE06 single point with band energies (10 atoms, 75 k-points, bands at 3 k-points): 20 s on 16 vCPUs (AMD EPYC).", "Our DFT code, r²SCAN single point with band energies (10 atoms, 6×6×6 k-mesh, bands at 4 k-points): 7 s on 4 vCPUs (AMD EPYC).", "Our DFT code, r²SCAN DFPT Γ-point phonons, permittivity and Born charges with their ground state (10 atoms, 5×5×5 k-mesh, further k-points of its own for the field's response): 16 s on 16 vCPUs (AMD EPYC).", "pydefect, finite-size charge corrections, 7 runs: 2 to 3 s each on 4 vCPUs (AMD EPYC), summing to 16 s.", "Its runs, timed or not, include those on the perfect crystal, and the semilocal search for the defect's structures."]}}